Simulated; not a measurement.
{"formula": "C22H30MgN4O12", "space_group": "P-1", "property": "effective masses", "method": {"name": "r²SCAN+rVV10 without spin–orbit coupling or phonons, as the bare bands' conductivity masses, averaged over each edge's carriers at 300 K", "program": "The DFT code and BoltzTraP2 26.3.1"}, "notes": ["A carrier's mass is the harmonic mean over directions.", "The distance to the next band is the least at one k-point, among the states within 0.1 eV of the edge.", "A density-of-states mass gives the effective density of states at 300 K, and can lie under the conductivity mass where a band isn't parabolic.", "Values are capped at 50 mₑ. A heavier mass is only rough, and the interpolation's noise can make it far too light.", "Coordinates of k are in the reciprocal axes of the conventional cell.", "The remaining notes are on the crystal's structure and ground state.", "In a crystal of molecules, the gap in r²SCAN+rVV10 was typically 35 to 45% narrower than by G₀W₀ in our tests."], "structure": {"cell": {"a": 7.414, "b": 8.182, "c": 10.909, "alpha": 73.21, "beta": 76.49, "gamma": 81.15}, "sites": [["N", "2i", 0.3058, 0.5014, 0.4701], ["N", "2i", 0.3212, 0.5433, 0.9516], ["H", "2i", -0.0111, 0.7287, 0.5852], ["H", "2i", 0.0035, 0.1512, 0.7472], ["H", "2i", 0.0649, 0.485, 0.8374], ["H", "2i", 0.1358, 0.3629, 0.1606], ["H", "2i", 0.123, 0.5423, 0.2255], ["H", "2i", 0.1577, 0.876, 0.5146], ["H", "2i", 0.2057, 0.161, 0.7664], ["H", "2i", 0.2077, 0.6839, 0.6337], ["H", "2i", 0.292, 0.1733, 0.5138], ["H", "2i", 0.3255, 0.9197, 0.0827], ["H", "2i", 0.335, 0.1021, 0.9851], ["H", "2i", 0.3215, 0.4431, 0.5645], ["H", "2i", 0.36, 0.4162, 0.9841], ["H", "2i", 0.3864, 0.8749, 0.8584], ["H", "2i", 0.4371, -0.0065, 0.3599], ["Mg", "1a", 0, 0, 0], ["C", "2i", 0.0863, 0.4979, 0.1498], ["C", "2i", 0.1384, 0.7398, 0.5515], ["C", "2i", 0.168, 0.6119, 0.0207], ["C", "2i", 0.2088, 0.6568, 0.4411], ["C", "2i", 0.3713, 0.2296, 0.4174], ["C", "2i", 0.3903, 0.4052, 0.3797], ["C", "2i", 0.4247, 0.6227, 0.8285], ["C", "2i", 0.4524, 0.1298, 0.3319], ["C", "2i", 0.4476, 0.7974, 0.7916], ["C", "2i", 0.4594, 0.3362, 0.7821], ["C", "2i", 0.5046, 0.5194, 0.7429], ["O", "2i", 0.0957, 0.0962, 0.8009], ["O", "2i", 0.099, 0.7592, 0.9796], ["O", "2i", 0.1774, 0.7263, 0.3304], ["O", "2i", 0.2477, 0.0202, 0.0446], ["O", "2i", 0.3903, 0.2878, 0.7054], ["O", "2i", 0.4822, 0.2465, 0.8943]], "relaxed_in": "r²SCAN+rVV10", "starting_structure": "a measured one from the Crystallography Open Database"}, "values": {"electron_mass_mₑ": 18, "electron_masses_by_direction_mₑ": {"at 6° from c": 10, "at 11° from the normal to the bc plane": 23, "at 8° from the normal to the ac plane": 35}, "electron_density_of_states_mass_mₑ": 10, "effective_density_of_conduction_states_at_300_K_per_cm3": 8e+20, "conduction_bottom_at": "zone-boundary point k = (0.5, 0, 0)", "distance_to_the_next_conduction_band_eV": 0.06, "hole_mass_mₑ": 8.5, "hole_masses_by_direction_mₑ": {"at 3° from c": 3.2, "at 25° from [110]": 42, "at 14° from [1−10]": "over 50"}, "hole_density_of_states_mass_mₑ": 9.7, "effective_density_of_valence_states_at_300_K_per_cm3": 7.6e+20, "valence_top_at": "near k = (0.2, 0.4, −0.07)", "distance_to_the_next_valence_band_eV": 0.04}, "ground_state": {"method": "r²SCAN+rVV10", "program": "dft", "energy_above_hull_meV_per_atom": 122, "magnetic_order": "none"}, "notes_on_the_results": {"notes": ["Holes, whose edge lies at a point near k = (0.2, 0.4, −0.07): 3.22 mₑ at 3° from c, 41.5 at 25° from [110] and 60 at 14° from [1−10], with a harmonic mean of 8.54. Their density-of-states mass, with all bands and valleys, is 9.73 mₑ. At the edge's own wavevector, the next band lies 0.22 eV lower. Among the states within 0.1 eV of the edge, that vertical distance falls to about 0.04 eV."], "on_the_method": {"known_error": "We have no test on crystals of molecules or on bands as narrow as its electrons' and holes', whose masses depend strongly on the functional, and whose real carriers often hop as small polarons."}}, "run_times": {"this_property": ["r²SCAN+rVV10 single point with band energies, 6 runs (69 atoms, 18 k-points): from 9 s (bands at 1 k-point) to 1.7 min (bands at 320 k-points) on 16 vCPUs, summing to 5.2 min.", "BoltzTraP2, band interpolation and Boltzmann transport (69 atoms, 8 bands, 452 irreducible k-points): 4 s on 4 vCPUs (AMD EPYC).", "Together these used 83 vCPU-minutes."]}}